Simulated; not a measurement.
{"formula": "Rb3Tl2PuO6", "space_group": "C2/m", "property": "refractive index and optical absorption", "method": {"name": "r²SCAN by independent particles, moved to HSE06's gap, without excitons, local fields, phonons or spin–orbit coupling", "program": "dft", "known_error": "We have no test on magnets, and in our tests on 54 other crystals with direct gaps over 1.2 eV, it missed the refractive index measured below the gap by 3% on average."}, "notes": ["In a magnet one shift for all transitions is crude, and those within an ion's own shell, which colour many such crystals, are missing. With Tl and Pu, spin–orbit coupling could lower the edge by anything from almost nothing to about 1.2 eV, and no value from this spectrum is corrected for that. If p, d or f levels of Tl and Pu form a band edge, spin–orbit coupling mixes them, which can brighten a weak or forbidden transition, though not one that parity forbids, and can shrink the spread between polarisations. r²SCAN misplaces the f levels of Pu, so the transitions from or to them are unreliable.", "Spin–orbit coupling, which is left out, splits a partly filled f shell, and may change the gap and this spectrum markedly.", "The onsets share the error of HSE06's gap. We have no test on such magnets, and in our tests on four magnetic dioxides of actinides HSE06 missed the measured gap by 0.3 eV on average.", "Coordinates of k are in the reciprocal axes of the conventional cell.", "The remaining notes are on the crystal's structure and ground state.", "A partly filled 5f shell has several states in r²SCAN, and a calculation can end in one that is up to 0.1 eV per atom above the lowest, with another gap and another ranking of the magnetic orders.", "r²SCAN puts the filled 5f levels of plutonium too high and the empty ones too low, so the real gap may be much wider than r²SCAN's, as it was by 1.5 to 2 eV in our tests of three dioxides.", "With spin–orbit coupling a gap in r²SCAN is usually too narrow, so it needn't be nearer the real one than the gap without.", "r²SCAN can choose the wrong magnetic order, or give one to a crystal that really has none."], "caution": "The crystal's structure or ground state is in some doubt; see the notes after the results.", "values": {"refractive_index_at_long_wavelengths": 2.12, "electronic_permittivity": 4.48, "refractive_index_at_589_nm": 2.24, "refractive_index_at_589_nm_by_polarisation": {"perpendicular to the ab plane": 2.14, "along a": 2.24, "along b": 2.32}, "birefringence_at_long_wavelengths": 0.132, "birefringence_at_589_nm": 0.18, "abbe_number": 11, "onset_of_direct_absorption_at_1_per_μm_eV": 3.05, "onset_above_band_gap_eV": 0.24, "onset_of_direct_absorption_at_10_per_μm_eV": 3.33, "direct_absorption_at_589_nm_per_μm": 0, "efficiency_of_an_ideal_solar_cell_0.5_μm_thick_by_direct_absorption_percent": 3.9}, "structure": {"cell": {"a": 7.029, "b": 11.127, "c": 6.634, "beta": 112.02}, "sites": [["Rb", "2a", 0, 0, 0], ["Rb", "4g", 0, 0.3214, 0], ["Tl", "4h", 0, 0.1773, 0.5], ["Pu", "2d", 0, 0.5, 0.5], ["O", "4i", 0.3483, 0, 0.6885], ["O", "8j", 0.1879, 0.3666, 0.6925]], "relaxed_in": "r²SCAN", "starting_structure": "a calculated one from the Alexandria database"}, "ground_state": {"method": "r²SCAN", "program": "dft", "energy_above_hull_meV_per_atom": 57, "magnetic_order": "ferromagnetic", "kind_of_order_is_decided_in_this_method": false}, "notes_on_the_results": {"notes": ["Every transition is moved up by 0.89 eV, which makes the least direct gap 2.92 eV, as in HSE06. The band gap in HSE06 is 2.82 eV, and without a phonon or the flip of a spin nothing is absorbed between the two.", "The transition across r²SCAN's least direct gap, at the zone-boundary point k = (0.5, 0.5, 0), is forbidden or nearly so: its Kane energy 2|p|²/m is under 0.01 eV. The first transition at that point whose mean Kane energy is 1 eV or more lies 2.02 eV higher.", "Some polarisation reaches 1 per μm at 3.02 eV, and at 3.29 eV all of them do, a spread of 0.27 eV. The first polarisation lies nearly perpendicular to the bc plane and the last at 3° from c, 86° apart.", "Up to 10 eV, the mean ε₂, smoothed by 0.1 eV, has peaks of 3.6 at 3.7 eV, 5.8 at 5.7 eV, 7.0 at 6.4 eV and 2.5 at 9.5 eV.", "Sunlight (AM1.5G) offers 3.0 mA/cm² above the band gap of 2.82 eV, of which a film 500 nm thick on a mirror, with no reflection at its front, absorbs 1.7 by direct transitions. With only the radiative loss of a perfect absorber with that gap, a film's efficiency would be 3.9%.", "The remaining notes are on the crystal's structure and ground state.", "The ground state's moments on plutonium are the spins alone, without the orbital moments that spin–orbit coupling brings. The real moments on plutonium, and their order, may be quite different, or they may vanish.", "The magnetic order is undecided, since the lowest states are too close to rank with confidence."]}, "run_times": {"this_property": ["HSE06 single point with band energies, 2 runs (12 atoms, 30 k-points, bands at 5 k-points, spin-polarised): 1.7 to 3.2 min each on 16 vCPUs.", "PBEsol+U single point, 2 runs (12 atoms, 18 k-points, spin-polarised): 18 to 20 s each on 4 vCPUs (Intel Xeon).", "PBEsol+U search for the lowest filling of the orbitals (12 atoms, 18 k-points, spin-polarised, light settings): 1.7 min on 4 vCPUs (Intel Xeon).", "r²SCAN single point with independent-particle optics, 2 runs (12 atoms, 180 k-points, spin-polarised): 42 s (1 k-point for the optics, 32 empty bands) and 5.0 min (59 empty bands, k·p interpolation between the k-points) on 16 vCPUs (Intel Xeon).", "Together these used 3.0 vCPU-hours."]}}